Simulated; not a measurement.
{"formula": "CeMoO4Cl", "space_group": "Pc", "property": "magnetic order and moments", "units": {"net spin moment": "μB per formula unit", "spin moment of Ce": "μB", "spin moment of Mo": "μB"}, "notes": ["An atom's calculated moment is the spin within a sphere whose radius is about 0.4 of its shortest bond. That isn't what is measured: in an ionic crystal it leaves out part of the ion's spin, a tenth in one test. So no difference from a measured moment is worked out.", "The measured volume is a single paper's, mostly at room temperature, and other papers' can differ from it by 1 or 2%.", "A ground state's magnetic order is among collinear orders.", "A ground state's net spin moment is of the spins alone.", "A ground state's spin moment of Ce is of the spin within an atomic sphere.", "A ground state's spin moment of Mo is of the spin within an atomic sphere.", "A hybrid's magnetic order is among a few collinear orders from r²SCAN's search.", "The starting structure is a measured one from the Crystallography Open Database, with 28 atoms in the primitive cell.", "The ground states with a U are in r²SCAN+U (U = 1 eV on Ce and 2.7 eV on Mo) and PBE+U (U = 4.38 eV on Mo).", "Each ground state has the lowest of a few collinear magnetic orders, which needn't be the real crystal's.", "A method without structure_from relaxed the crystal itself. Its time sums all of its runs on this crystal, with any search of magnetic orders. A method with structure_from starts from that ground state, whose runs its time leaves out, and so does one with relaxed_again_from, which then relaxes the crystal by its own method. Runs on elements and free atoms, which many crystals share, are mostly left out too. Machines differ, so like runs' times can differ severalfold. K-points are counted before symmetry."], "notes_on_several_methods": [{"methods": ["LDA", "AM05", "PBE", "PBEsol", "optB86b-vdW", "optB88-vdW", "PBE+D3", "rev-vdW-DF2", "revPBE+D3", "vdW-DF-cx", "vdW-DF3-opt2"], "note": "The ground state's runs didn't search the filling of the open d or f shell, so a state of lower energy, perhaps with a gap, may have been missed."}], "caution": "Some of these results are doubtful; see the notes after them.", "calculated": {"the local density approximation": [{"method": "LDA", "program": "our DFT code", "qualified_as": {"magnetic order": "undecided"}, "values": {"magnetic order": "ferromagnetic", "net spin moment": 0.54, "spin moment of Ce": 0.43, "spin moment of Mo": 0.03}, "volume_above_measured_percent": -8.1, "vCPU_hours": 174, "longest_run": "Our DFT code, LDA relaxation (56 atoms, 48 k-points, spin-polarised, 15 steps): 3.2 h on 32 vCPUs (AMD EPYC)"}], "GGAs": [{"method": "AM05", "program": "VASP 6.6.1", "qualified_as": {"magnetic order": "undecided"}, "values": {"magnetic order": "ferromagnetic", "net spin moment": 0.66, "spin moment of Ce": 0.54, "spin moment of Mo": 0.04}, "volume_above_measured_percent": -3.2}, {"method": "BLYP", "program": "our DFT code", "qualified_as": {"magnetic order": "undecided"}, "values": {"magnetic order": "ferromagnetic", "net spin moment": 1.0, "spin moment of Ce": 0.91, "spin moment of Mo": 0.03}, "volume_above_measured_percent": 8.1, "vCPU_hours": 66, "longest_run": "Our DFT code, BLYP relaxation (28 atoms, 90 k-points, spin-polarised, 21 steps): 47 min on 16 vCPUs (AMD EPYC)"}, {"method": "PBE", "program": "VASP 6.6.1", "qualified_as": {"magnetic order": "undecided"}, "values": {"magnetic order": "ferromagnetic", "net spin moment": 1.0, "spin moment of Ce": 0.81, "spin moment of Mo": 0.07}, "volume_above_measured_percent": 2.2}, {"method": "PBE", "program": "our DFT code", "qualified_as": {"magnetic order": "undecided"}, "values": {"magnetic order": "ferromagnetic", "net spin moment": 1.0, "spin moment of Ce": 0.81, "spin moment of Mo": 0.06}, "volume_above_measured_percent": 2.0, "vCPU_hours": 54, "longest_run": "Our DFT code, PBE relaxation (28 atoms, 90 k-points, spin-polarised, 20 steps): 45 min on 16 vCPUs (AMD EPYC)"}, {"method": "PBEsol", "program": "our DFT code", "qualified_as": {"magnetic order": "undecided", "net spin moment": "in its own antiferromagnetic order"}, "values": {"magnetic order": "antiferromagnetic", "net spin moment": 0.0, "spin moment of Ce": 0.53, "spin moment of Mo": 0.01}, "volume_above_measured_percent": -4.7, "vCPU_hours": 127, "longest_run": "Our DFT code, PBEsol relaxation (56 atoms, 54 k-points, spin-polarised, 14 steps): 3.0 h on 32 vCPUs (AMD EPYC)"}, {"method": "PBEsol", "program": "VASP 6.6.1", "qualified_as": {"magnetic order": "undecided"}, "values": {"magnetic order": "ferromagnetic", "net spin moment": 0.67, "spin moment of Ce": 0.54, "spin moment of Mo": 0.05}, "volume_above_measured_percent": -4.6}, {"method": "revPBE", "program": "our DFT code", "qualified_as": {"magnetic order": "undecided"}, "values": {"magnetic order": "ferromagnetic", "net spin moment": 1.0, "spin moment of Ce": 0.9, "spin moment of Mo": 0.03}, "volume_above_measured_percent": 6.8, "vCPU_hours": 239, "longest_run": "Our DFT code, revPBE relaxation, with its SCF unconverged (112 atoms, 24 k-points, spin-polarised): 3.3 h on 16 vCPUs (Intel Xeon)"}, {"method": "RPBE", "program": "our DFT code", "qualified_as": {"magnetic order": "undecided"}, "values": {"magnetic order": "ferromagnetic", "net spin moment": 1.0, "spin moment of Ce": 0.91, "spin moment of Mo": 0.02}, "volume_above_measured_percent": 8.4, "vCPU_hours": 95, "longest_run": "Our DFT code, RPBE relaxation (56 atoms, 36 k-points, spin-polarised, 9 steps): 62 min on 32 vCPUs (Intel Xeon)"}], "GGAs with dispersion forces": [{"method": "optB86b-vdW", "program": "VASP 6.6.1", "qualified_as": {"magnetic order": "undecided"}, "values": {"magnetic order": "ferromagnetic", "net spin moment": 0.84, "spin moment of Ce": 0.68, "spin moment of Mo": 0.06}, "volume_above_measured_percent": -2.4}, {"method": "optB88-vdW", "program": "VASP 6.6.1", "qualified_as": {"magnetic order": "undecided"}, "values": {"magnetic order": "ferromagnetic", "net spin moment": 0.99, "spin moment of Ce": 0.81, "spin moment of Mo": 0.07}, "volume_above_measured_percent": -0.7}, {"method": "PBE+D3", "program": "our DFT code", "qualified_as": {"magnetic order": "undecided", "net spin moment": "in its own antiferromagnetic order"}, "values": {"magnetic order": "antiferromagnetic", "net spin moment": 0.0, "spin moment of Ce": 0.69, "spin moment of Mo": 0.02}, "volume_above_measured_percent": -2.0, "vCPU_hours": 68, "longest_run": "Our DFT code, PBE+D3 relaxation (28 atoms, 90 k-points, spin-polarised, 22 steps): 1.9 h on 16 vCPUs (Intel Xeon)"}, {"method": "rev-vdW-DF2", "program": "VASP 6.6.1", "values": {"magnetic order": "ferrimagnetic", "net spin moment": 0.01, "spin moment of Ce": 0.66, "spin moment of Mo": 0.04}, "volume_above_measured_percent": -2.6, "notes_on_the_results": {"notes": ["Its relaxed structure has space group P2_1/c, to within 0.1 Å."]}}, {"method": "revPBE+D3", "program": "our DFT code", "qualified_as": {"magnetic order": "undecided"}, "values": {"magnetic order": "ferromagnetic", "net spin moment": 1.0, "spin moment of Ce": 0.81, "spin moment of Mo": 0.07}, "volume_above_measured_percent": -1.2, "vCPU_hours": 69, "longest_run": "Our DFT code, revPBE+D3 single point (56 atoms, 100 k-points, spin-polarised): 69 min on 32 vCPUs (AMD EPYC)"}, {"method": "vdW-DF-cx", "program": "VASP 6.6.1", "qualified_as": {"magnetic order": "undecided"}, "values": {"magnetic order": "ferromagnetic", "net spin moment": 0.76, "spin moment of Ce": 0.62, "spin moment of Mo": 0.05}, "volume_above_measured_percent": -4.1}, {"method": "vdW-DF3-opt2", "program": "VASP 6.6.1", "qualified_as": {"net spin moment": "in its own antiferromagnetic order"}, "values": {"magnetic order": "antiferromagnetic", "net spin moment": 0.0, "spin moment of Ce": 0.64, "spin moment of Mo": 0.02}, "volume_above_measured_percent": -3.2, "notes_on_the_results": {"notes": ["Its relaxed structure has space group P2_1/c, to within 0.1 Å."]}}], "meta-GGAs": [{"method": "MS2", "program": "VASP 6.6.1", "qualified_as": {"magnetic order": "undecided"}, "values": {"magnetic order": "ferromagnetic", "net spin moment": 1.0, "spin moment of Ce": 0.93, "spin moment of Mo": 0.01}, "volume_above_measured_percent": -0.1}, {"method": "r²SCAN", "program": "our DFT code", "qualified_as": {"magnetic order": "undecided", "net spin moment": "in its own antiferromagnetic order"}, "caution": "Some of these results are doubtful; see the notes after them.", "values": {"magnetic order": "antiferromagnetic", "net spin moment": 0.0, "spin moment of Ce": 0.93, "spin moment of Mo": 0.01}, "volume_above_measured_percent": 0.3, "vCPU_hours": 145, "longest_run": "Our DFT code, r²SCAN single point with band energies (56 atoms, 48 k-points, bands at 78 k-points, spin-polarised): 36 min on 32 vCPUs (Intel Xeon)"}, {"method": "r²SCAN+rVV10", "program": "our DFT code", "qualified_as": {"magnetic order": "undecided", "net spin moment": "in its own antiferromagnetic order"}, "caution": "Some of these results are doubtful; see the notes after them.", "values": {"magnetic order": "antiferromagnetic", "net spin moment": 0.0, "spin moment of Ce": 0.92, "spin moment of Mo": 0.01}, "volume_above_measured_percent": -1.6, "vCPU_hours": 217, "longest_run": "Our DFT code, r²SCAN+rVV10 relaxation (28 atoms, 90 k-points, spin-polarised, 17 steps): 1.7 h on 32 vCPUs (Intel Xeon)"}, {"method": "SCAN", "program": "VASP 6.6.1", "qualified_as": {"magnetic order": "undecided"}, "caution": "Some of these results are doubtful; see the notes after them.", "values": {"magnetic order": "ferromagnetic", "net spin moment": 1.0, "spin moment of Ce": 0.9, "spin moment of Mo": 0.03}, "volume_above_measured_percent": -0.7}], "functionals with a Hubbard U": [{"method": "PBE+U", "program": "our DFT code", "qualified_as": {"magnetic order": "undecided"}, "values": {"magnetic order": "ferromagnetic", "net spin moment": 1.0, "spin moment of Ce": 0.21, "spin moment of Mo": 0.4}, "volume_above_measured_percent": 3.1, "vCPU_hours": 84, "longest_run": "Our DFT code, PBE+U relaxation (28 atoms, 90 k-points, spin-polarised, 25 steps): 38 min on 16 vCPUs (Intel Xeon)", "notes_on_the_results": {"notes": ["Its relaxed structure has space group P-1."]}}, {"method": "r²SCAN+U", "program": "our DFT code", "qualified_as": {"magnetic order": "undecided"}, "values": {"magnetic order": "ferromagnetic", "net spin moment": 1.0, "spin moment of Ce": 0.95, "spin moment of Mo": 0.01}, "volume_above_measured_percent": 0.7, "vCPU_hours": 56, "longest_run": "Our DFT code, r²SCAN+U relaxation (28 atoms, 48 k-points, spin-polarised, 19 steps): 32 min on 16 vCPUs (Intel Xeon)"}], "hybrid functionals": [{"method": "B3LYP", "program": "our DFT code", "qualified_as": {"magnetic order": "undecided"}, "values": {"magnetic order": "ferromagnetic", "net spin moment": 1.0, "spin moment of Ce": 0.95, "spin moment of Mo": 0.0}, "volume_above_measured_percent": 5.2, "vCPU_hours": 231, "longest_run": "Our DFT code, B3LYP relaxation (28 atoms, 8 k-points, spin-polarised, 9 steps): 2.6 h on 16 vCPUs (AMD EPYC)"}, {"method": "HSE06", "program": "our DFT code", "qualified_as": {"magnetic order": "undecided", "net spin moment": "in its own antiferromagnetic order"}, "values": {"magnetic order": "antiferromagnetic", "net spin moment": 0.0, "spin moment of Ce": 0.95, "spin moment of Mo": 0.0}, "volume_above_measured_percent": 1.2, "vCPU_hours": 630, "longest_run": "Our DFT code, HSE06 relaxation (56 atoms, 4 k-points, spin-polarised, 7 steps): 11 h on 16 vCPUs (Intel Xeon)"}, {"method": "HSE06+D3", "program": "Our DFT code and perhaps", "qualified_as": {"magnetic order": "undecided"}, "caution": "Some of these results are doubtful; see the notes after them.", "values": {"magnetic order": "ferromagnetic", "net spin moment": 1.0, "spin moment of Ce": 0.95, "spin moment of Mo": 0.0}, "volume_above_measured_percent": -2.6, "vCPU_hours": 808, "longest_run": "Our DFT code, HSE06+D3 relaxation, unfinished (56 atoms, 4 k-points, spin-polarised): 20 h on 16 vCPUs (Intel Xeon)", "notes_on_the_results": {"notes": ["D3's coefficients change steeply with this crystal's size, which may have given it a false cell, energy, modulus or magnetic order."]}}, {"method": "PBE0", "program": "our DFT code", "qualified_as": {"magnetic order": "undecided", "net spin moment": "in its own antiferromagnetic order"}, "values": {"magnetic order": "antiferromagnetic", "net spin moment": 0.0, "spin moment of Ce": 0.95, "spin moment of Mo": 0.0}, "volume_above_measured_percent": 1.0, "vCPU_hours": 514, "longest_run": "Our DFT code, PBE0 relaxation (56 atoms, 4 k-points, spin-polarised, 7 steps): 11 h on 16 vCPUs (AMD EPYC)"}, {"method": "r²SCANh", "program": "our DFT code", "qualified_as": {"magnetic order": "undecided", "net spin moment": "in its own antiferromagnetic order"}, "values": {"magnetic order": "antiferromagnetic", "net spin moment": 0.0, "spin moment of Ce": 0.95, "spin moment of Mo": 0.0}, "volume_above_measured_percent": 0.1, "vCPU_hours": 411, "longest_run": "Our DFT code, r²SCANh relaxation (56 atoms, 4 k-points, spin-polarised, 7 steps): 11 h on 16 vCPUs (AMD EPYC)"}]}, "without_a_value": [{"methods": ["HSEsol in our DFT code", "r²SCAN0 in our DFT code"], "why": "It gave no result. It was stopped before it finished."}, {"methods": ["BEEF-vdW in VASP", "vdW-DF2 in VASP", "rVV10 in VASP", "r²SCAN in VASP"], "why": "It gave no result. The electrons settled in another state when the bands were calculated."}, {"methods": ["r²SCAN in ABINIT"], "why": "Our set-up doesn't run it."}, {"methods": ["revTPSS in VASP"], "why": "It gave no result. The electrons did not reach self-consistency."}, {"methods": ["r²SCAN-L in VASP"], "why": "Our set-up doesn't run it."}, {"methods": ["OFR2 in VASP"], "why": "Our set-up doesn't run it."}, {"methods": ["linear response for U and V"], "why": "It ran, and gave no value of this that we count."}, {"methods": ["linear response for U and V in r²SCAN"], "why": "It gave no result. The linear response did not settle on one U and V."}], "notes_on_the_results": {"notes_on_several_methods": [{"methods": ["LDA", "AM05", "PBEsol", "optB86b-vdW", "vdW-DF-cx"], "note": "Its relaxed structure has space group P2_1/c."}, {"methods": ["r²SCAN", "r²SCAN+D3", "r²SCAN+D4", "r²SCAN+rVV10", "SCAN"], "note": "In our runs on such 4f spins, the parallel order and the best opposed one mostly lie within a few meV, so a difference this large probably comes from another filling of the 4f orbitals. It isn't counted as a coupling of the spins, and the order is in doubt."}]}}